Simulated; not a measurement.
{"formula": "BiMoO4F", "space_group": "C2/m", "property": "Bader charges", "method": {"name": "r²SCAN, with Bader's analysis of the density", "program": "our DFT code", "known_error": "In our tests on over 100 crystals, our DFT code's and VASP's mean charges of an element differed by 0.01 e in the median, and by about 0.3 e at most, in perchlorates, where our DFT code's match a calculation with all the electrons."}, "notes": ["Sites are numbered by element in the order of the structure's list, and are given only where an element's atoms differ by 0.05 e or more.", "A Bader charge is not an oxidation state: in a salt it's usually smaller, and in an alloy it also counts how the atoms share the space.", "Our own script averages the atoms' charges, and gives any maximum of the density on a bond between two like atoms of a non-metal or metalloid to those atoms.", "The values leave out spin–orbit coupling.", "The remaining notes are on the crystal's structure and ground state.", "With spin–orbit coupling a gap in r²SCAN is usually too narrow, so it needn't be nearer the real one than the gap without."], "structure": {"cell": {"a": 9.781, "b": 7.446, "c": 7.134, "beta": 107.71}, "sites": [["Bi", "4i", 0.2009, 0, 0.1305], ["Mo", "4i", 0.3493, 0, 0.7112], ["O", "4i", 0.2487, 0, 0.4589], ["O", "4i", 0.4684, 0, 0.2613], ["O", "8j", 0.1935, 0.3111, 0.1646], ["F", "4i", 0.011, 0, 0.8264]], "relaxed_in": "r²SCAN", "starting_structure": "a calculated one from the Alexandria database"}, "values": {"mean_charges_e": {"Bi": 2.21, "Mo": 2.75, "O": -1.05, "F": -0.75}, "charges_of_unlike_sites_e": {"O1": -1.05, "O2": -1.0, "O3": -1.08}, "mean_basin_volumes_Å3": {"Bi": 17.0, "Mo": 11.4, "O": 17.7, "F": 16.7}}, "ground_state": {"method": "r²SCAN", "program": "our DFT code", "energy_above_hull_meV_per_atom": 14, "magnetic_order": "none"}, "notes_on_the_results": {"notes": ["The basins leave out 6% of the cell, where the density is under 0.001 electrons per bohr³.", "The remaining notes are on the crystal's structure and ground state.", "The crystal lies 14 meV per atom above another structure of this formula, one built by analogy with a form of YMoO₄F, in space group P2_1/c.", "Without spin–orbit coupling, a wide gap in r²SCAN of an oxide of Bi is typically within about 10% of the measured edge of absorption."]}, "run_times": {"this_property": ["Our DFT code, r²SCAN single point with Bader charges (14 atoms, 180 k-points): 5 s on 16 vCPUs (AMD EPYC)."]}}